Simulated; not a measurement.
{"subject": "Diffusion of one Ag adatom at an A step (with a square microfacet) of Rh(111)", "series": ["Adatoms at an A step (with a square microfacet) of Rh(111), in which the adatom changes", "Ag adatoms at an A step (with a square microfacet) of metals' close-packed faces, in which the substrate's metal changes"], "substrate": "The cell has Rh₈₀ and one adatom, in 10.69 × 11.02 Å at 90°, and is 24.1 Å high. It was cut from the fcc crystal (a = 3.780 Å in PBEsol), with close-packed rows along x, and its lowest 40 atoms are held. The slab is the vicinal (3 2 2) face, whose straight steps have no kinks and lie only four or five rows apart. The clean slab was relaxed in each semilocal method, also from one random shake, which found nothing lower by over 0.02 eV. No other reconstruction was tried, whatever the real face does.", "method": {"PBEsol": "Plane-wave PAW in the DFT code, with a cutoff of 420 eV (the middle of a smooth one), 3 × 3 k-points centred on Γ, Gaussian smearing of 0.15 eV extrapolated to zero, and a dipole correction. Sites and saddles were run without spin, unless a test of each found a lower magnetic state. Each site and saddle is converged to 0.03 eV/Å on DFT's own forces, and each saddle's DFT curvature along its path is negative or nearly zero, unless a doubt says otherwise. Forces had an SCF tolerance of 1e-6 eV an atom, which is looser than the default. Each energy had the default, and the program's search for lower electronic states. In a magnetic slab that search keeps the order of the slab's moments.", "r²SCAN+rVV10": "Converged in the same way at its own lattice constant (+0.2%), with a cutoff of 450 eV. Its points began at PBEsol's, and it had no search of its own for other sites or paths.", "RPBE": "Converged in the same way at its own lattice constant (+1.9%), with a cutoff of 420 eV. Its points began at PBEsol's, and it had no search of its own for other sites or paths.", "search": "The learned potential PET-MAD-S v1.6.0 and then PET-OMAD-S v1.0.0, corrected to this case's 40 PBEsol points, proposed the structures. From 18 unlike places it found 7 sites and traced 5 paths between sites, and 3 exchanges with one surface atom, of which DFT followed the lowest if it came within about 0.6 eV of the hops. Every energy here is DFT's, but which sites a saddle joins, and the stability of each point in other directions, rest on that corrected potential. An exchange that DFT didn't follow can still end far below the adatom's lowest site.", "left_out": "The energies have no zero-point or thermal part, and no spin–orbit coupling. The cell is neutral, and the surface has no defects but those named."}, "known_errors": ["Against 5 measured barriers along steps, r²SCAN+rVV10's median error is 35% (0.27 eV), and against 10 measured Ehrlich–Schwoebel barriers it is 0.15 eV (120% of their mean size), with 0.68 eV the worst. PBEsol's are 39% and 136%, and RPBE's 30% and 98%. Always guessing the median measured value would err by 18% and 0.05 eV (44%), so both miss our marks. It was noticed afterwards that one measured descent probably counts from a trap at the step's brink. Counted so, r²SCAN+rVV10's median error falls to 0.10 eV (85%), which still misses. Real steps have kinks, at which descent can be easier. On flat faces, mostly of metals, r²SCAN+rVV10's barriers have a median error of 26% against 87 measurements, which misses our mark of 20%.", "Against 26 measured adsorption energies of metal atoms, nearly all on metals, r²SCAN+rVV10's median error is 26% (0.53 eV; always guessing the measured median gives 15%), and it binds too strongly in 21. That misses our mark of 10%.", "A harder search from other starts, begun on another potential, was made for 7 random cases of this sort (1 slower one had not ended, and may do worse). It changed none of 27 barriers by over 0.03 eV, and 1 more had a value in only one of the searches. Rearranged structures are only met by chance, and it met one over 0.1 eV below the usual search's lowest in none of those cases.", "In 4 random cases at steps, one more layer with a finer k-mesh and more vacuum changed barriers by a mean of 0.02 eV (4% of their mean size) and at most 0.05 eV, and adsorption energies by a mean of 0.01 eV (1% or less of their mean size) and at most 0.01 eV. It changed one case's Ehrlich–Schwoebel barriers by more, from +0.09 to -0.06 eV by a hop, and from -0.07 to -0.16 by exchange. Wider terraces weren't tried. "], "meanings": "An adsorption energy is from the clean slab and the free atom, and is negative where the atom binds. The terrace's hop runs along the step, between the first and second rows behind the edge's own. A barrier for descending counts from the lowest site at the brink, or from the terrace's if the brink has none. An Ehrlich–Schwoebel barrier is the descent's saddle less that of the terrace's hop. In an exchange the adatom takes the place of an atom of the edge, and pushes it out to the step's foot. Exchange on the terrace and along the foot isn't covered, though on some (100) faces it is the terrace's easier move.", "doubts": ["Some of these results are doubtful; see the notes after them."], "energies_eV": {"barrier for hopping on the terrace": {"PBEsol": 0.09, "r²SCAN+rVV10": 0.088, "RPBE": 0.066}, "barrier for hopping along the step's foot": {"PBEsol": 0.326, "r²SCAN+rVV10": 0.294, "RPBE": 0.236}, "barrier for descending by a hop": {"PBEsol": 0.386, "r²SCAN+rVV10": 0.4, "RPBE": 0.264}, "Ehrlich–Schwoebel barrier, by a hop": {"PBEsol": 0.312, "r²SCAN+rVV10": 0.364, "RPBE": 0.213}, "energy at the step's foot, from the terrace": {"PBEsol": -0.695, "r²SCAN+rVV10": -0.696, "RPBE": -0.483}, "adsorption energy at the step's foot": {"PBEsol": -3.459, "r²SCAN+rVV10": -3.544, "RPBE": -2.435}}, "agreement_between_methods": ["The barrier for hopping along the step's foot spans 0.090 eV among these 3 methods, or 32% of their mean size.", "The adsorption energy at the step's foot spans 1.109 eV among these 3 methods, or 35% of their mean size.", "They agree on the sign of each energy that more than one of them gives."], "rates_per_second": {"about": "At 25, 100, 250 and 400 °C, for crossing one copy of that saddle from the site that its barrier counts from, by transition-state theory with no tunnelling or recrossing. Every method takes PBEsol's prefactors, which treat the adatom alone, on a held slab, as a quantum harmonic oscillator. The prefactors haven't been checked against measurements, and an error of 0.1 eV in a barrier changes a rate 49-fold at 25 °C and 5.6-fold at 400 °C.", "hopping on the terrace": {"prefactor": "1.3e12, 1.3e12, 1.3e12, 1.3e12 (from vibrations of 1.7, 1.7 and 4.3 THz at the site, and 2.2 and 4.3 THz across the saddle)", "note": "The barrier is under 3 kT from 25 °C in RPBE, and from 100 °C in PBEsol and r²SCAN+rVV10. The motion is then no longer by separate hops, and the rate is only a scale.", "PBEsol": "3.9e10, 7.9e10, 1.8e11, 2.8e11", "r²SCAN+rVV10": "4.2e10, 8.4e10, 1.8e11, 2.9e11", "RPBE": "1.0e11, 1.7e11, 3.0e11, 4.2e11", "fastest_over_slowest": "2.5, 2.1, 1.7, 1.5"}, "hopping along the step's foot": {"prefactor": "2.9e12, 2.9e12, 2.8e12, 2.8e12 (from vibrations of 2.2, 3.1 and 3.9 THz at the site, and 2.2 and 4.2 THz across the saddle)", "PBEsol": "8.8e6, 1.1e8, 2.1e9, 1.0e10", "r²SCAN+rVV10": "3.1e7, 3.1e8, 4.2e9, 1.8e10", "RPBE": "2.9e8, 1.9e9, 1.5e10, 4.9e10", "fastest_over_slowest": "33, 16, 7.4, 4.7"}, "descending by a hop": {"prefactor": "1.4e12, 1.3e12, 1.3e12, 1.3e12 (from vibrations of 1.6, 1.8 and 4.3 THz at the site, and 2.2 and 4.1 THz across the saddle)", "PBEsol": "4.0e5, 8.3e6, 2.6e8, 1.7e9", "r²SCAN+rVV10": "2.3e5, 5.3e6, 1.9e8, 1.4e9", "RPBE": "4.7e7, 3.7e8, 3.9e9, 1.4e10", "fastest_over_slowest": "2.0e2, 69, 20, 10"}}, "sites_and_saddles_in_PBEsol": {"terrace site": {"nearest_neighbours_A": "1 Rh at 2.67, 1 Rh at 2.68, 1 Rh at 2.69", "distance_beyond_the_edge's_row_A": -3.74, "height_over_the_edge's_row_A": 2.23, "most_displaced_atom_of_the_slab": "Rh, by 0.04 Å", "adatom's_Bader_charge_e": 0.12, "adatom's_Hirshfeld_moment_muB": 0.0, "change_in_the_work_function_eV": -0.39, "atoms_around_the_adatom_A": "Ag 0.00 0.00 0.00; Rh 0.00 -1.94 -1.84; Rh 1.36 0.37 -2.29; Rh -1.37 0.37 -2.29; Rh 2.67 -1.90 -1.84; Rh -2.68 -1.90 -1.84; Rh -0.01 2.64 -2.73"}, "saddle on the terrace": {"energy_over_the_terrace_site_eV": 0.09, "nearest_neighbours_A": "2 Rh at 2.62, 1 Rh at 3.13", "distance_beyond_the_edge's_row_A": -3.35, "height_over_the_edge's_row_A": 2.25, "most_displaced_atom_of_the_slab": "Rh, by 0.06 Å", "adatom's_Bader_charge_e": 0.12, "adatom's_Hirshfeld_moment_muB": 0.0, "change_in_the_work_function_eV": -0.4, "adatom's_rough_share_of_the_motion_along_the_path": 0.99, "atoms_around_the_adatom_A": "Ag 0.00 0.00 0.00; Rh -0.66 0.76 -2.42; Rh 0.73 -1.57 -1.96; Rh -1.96 -1.51 -1.92; Rh 2.03 0.73 -2.36; Rh -0.63 -3.75 -1.54; Rh -3.31 0.73 -2.39; Rh 3.38 -1.52 -1.95"}, "site at the brink": {"energy_over_the_terrace_site_eV": 0.016, "nearest_neighbours_A": "2 Rh at 2.67, 1 Rh at 2.70", "distance_beyond_the_edge's_row_A": -1.5, "height_over_the_edge's_row_A": 2.21, "most_displaced_atom_of_the_slab": "Rh, by 0.04 Å", "adatom's_Bader_charge_e": 0.09, "adatom's_Hirshfeld_moment_muB": 0.0, "change_in_the_work_function_eV": -0.39, "atoms_around_the_adatom_A": "Ag 0.00 0.00 0.00; Rh -1.36 0.31 -2.28; Rh 1.36 0.31 -2.28; Rh 0.00 -1.95 -1.87; Rh 0.00 2.55 -2.70; Rh -2.67 -1.90 -1.86; Rh 2.67 -1.90 -1.86"}, "saddle of the descent by a hop": {"energy_over_the_terrace_site_eV": 0.402, "nearest_neighbours_A": "2 Rh at 2.62", "distance_beyond_the_edge's_row_A": 0.95, "height_over_the_edge's_row_A": 2.03, "most_displaced_atom_of_the_slab": "Rh, by 0.03 Å", "adatom's_Bader_charge_e": 0.07, "adatom's_Hirshfeld_moment_muB": 0.0, "change_in_the_work_function_eV": -0.36, "adatom's_rough_share_of_the_motion_along_the_path": 1.0, "atoms_around_the_adatom_A": "Ag 0.00 0.00 0.00; Rh 1.36 0.54 -2.17; Rh -1.36 0.54 -2.17; Rh 0.00 2.73 -2.57; Rh 1.34 -1.51 -3.83; Rh -1.34 -1.51 -3.83"}, "site at the step's foot": {"energy_over_the_terrace_site_eV": -0.695, "nearest_neighbours_A": "2 Rh at 2.72, 1 Rh at 2.76, 2 Rh at 2.78", "distance_beyond_the_edge's_row_A": 2.42, "height_over_the_edge's_row_A": 0.17, "most_displaced_atom_of_the_slab": "Rh, by 0.04 Å", "adatom's_Bader_charge_e": 0.08, "adatom's_Hirshfeld_moment_muB": 0.0, "change_in_the_work_function_eV": -0.13, "atoms_around_the_adatom_A": "Ag 0.00 0.00 0.00; Rh 1.36 0.30 -2.33; Rh -1.37 0.30 -2.33; Rh 0.00 -1.97 -1.93; Rh 1.34 2.35 -0.63; Rh -1.34 2.35 -0.63; Rh 0.00 2.57 -2.84; Rh 2.68 -1.95 -1.94; Rh -2.68 -1.95 -1.94"}, "saddle along the step's foot": {"energy_over_the_terrace_site_eV": -0.368, "nearest_neighbours_A": "1 Rh at 2.59, 1 Rh at 2.80, 1 Rh at 2.84, 1 Rh at 2.90", "distance_beyond_the_edge's_row_A": 2.81, "height_over_the_edge's_row_A": 0.17, "most_displaced_atom_of_the_slab": "Rh, by 0.11 Å", "adatom's_Bader_charge_e": 0.11, "adatom's_Hirshfeld_moment_muB": 0.0, "change_in_the_work_function_eV": -0.18, "adatom's_rough_share_of_the_motion_along_the_path": 0.98, "atoms_around_the_adatom_A": "Ag 0.00 0.00 0.00; Rh 0.08 0.71 -2.48; Rh 0.08 2.71 -0.72; Rh -1.27 -1.57 -2.00; Rh 1.41 -1.56 -1.99; Rh -2.60 0.69 -2.37; Rh 2.75 0.69 -2.38; Rh -2.59 2.70 -0.71; Rh 2.74 2.71 -0.71; Rh 0.07 -3.85 -1.56"}}, "clean_surface": {"work_function_eV": {"PBEsol": 5.1, "r²SCAN+rVV10": 5.03, "RPBE": 4.79}, "largest_Hirshfeld_moment_of_an_atom_muB": {"PBEsol": 0.0, "r²SCAN+rVV10": 0.74, "RPBE": 0.0}}, "free_atom": {"moment_muB": {"PBEsol": 1.0, "r²SCAN+rVV10": 1.0, "RPBE": 1.0}}, "notes_on_the_results": {"doubts": ["The clean slab is magnetic in r²SCAN+rVV10 (up to 0.74 μB on an atom), but not in PBEsol and RPBE. That magnetism may be an error of the functional, which its values then carry."]}, "run_times": ["r²SCAN+rVV10 relaxation of a bulk metal in the DFT code (1 atoms): 9 s on 8 vCPUs (AMD EPYC).", "r²SCAN+rVV10 relaxation of a clean slab (80 atoms): 2,381 s on 16 vCPUs (AMD EPYC).", "PBEsol relaxation of a bulk metal in the DFT code (1 atoms): 8 s on 8 vCPUs (AMD EPYC).", "PBEsol relaxation of a clean slab, 2 runs (80 atoms): 177 to 420 s each on 16 vCPUs (AMD EPYC).", "search for sites and paths on the learned potential PET-MAD-S v1.6.0 (81 atoms): 249 s on 8 vCPUs (Intel Xeon).", "PBEsol single points that steer the search in the DFT code, 5 runs (81 atoms): 12 to 17 s each on one H100.", "search for sites and paths on the learned potential PET-OMAD-S v1.0.0, corrected to the DFT points so far, 3 runs (81 atoms): 128 to 187 s each on 8 vCPUs (Intel Xeon).", "PBEsol points that settle a minimum, and its search for lower states, in the DFT code, 3 runs (81 atoms): 33 to 51 s each on one H100.", "PBEsol points that settle a saddle, and its search for lower states, in the DFT code, 3 runs (81 atoms): 36 to 71 s each on one H100.", "PBEsol single point of a clean slab, with the search for lower states, in the DFT code (80 atoms): 501 s on 16 vCPUs (AMD EPYC).", "PBEsol states of a free atom in the DFT code (1 atoms): 9 s on 8 vCPUs (AMD EPYC).", "PBEsol single points for the adatom's vibrations in the DFT code, 6 runs (81 atoms): 18 to 31 s each on one H100.", "r²SCAN+rVV10 single point of a clean slab, with the search for lower states, in the DFT code (80 atoms): 631 s on 16 vCPUs (AMD EPYC).", "r²SCAN+rVV10 states of a free atom in the DFT code (1 atoms): 28 s on 8 vCPUs (AMD EPYC).", "r²SCAN+rVV10 points that settle a minimum, and its search for lower states, in the DFT code, 3 runs (81 atoms): 43 to 58 s each on one H100.", "r²SCAN+rVV10 points that settle a saddle, and its search for lower states, in the DFT code, 3 runs (81 atoms): 51 to 63 s each on one H100.", "RPBE relaxation of a bulk metal in the DFT code (1 atoms): 8 s on 8 vCPUs (AMD EPYC).", "RPBE relaxation of a clean slab, 2 runs (80 atoms): 194 to 525 s each on 16 vCPUs (AMD EPYC).", "RPBE single point of a clean slab, with the search for lower states, in the DFT code (80 atoms): 476 s on 16 vCPUs (AMD EPYC).", "RPBE states of a free atom in the DFT code (1 atoms): 10 s on 8 vCPUs (AMD EPYC).", "RPBE points that settle a minimum, and its search for lower states, in the DFT code, 3 runs (81 atoms): 34 to 38 s each on one H100.", "RPBE points that settle a saddle, and its search for lower states, in the DFT code, 3 runs (81 atoms): 36 to 42 s each on one H100."]}